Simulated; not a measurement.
{"formula": "Hf2AuC", "space_group": "R-3m", "property": "plasma frequency and Fermi velocity", "method": {"name": "r²SCAN", "program": "The DFT code and BoltzTraP2 26.3.1", "known_error": "In our tests on 28 metals, its plasma frequencies missed the measured ones by 13% in the median and were mostly too high, most of all in the magnets Fe and FeSn, at 1.7 and 2.6 times the measured."}, "notes": ["BoltzTraP2 interpolated the bands from 319 irreducible k-points. The sums over the Fermi surface are at 300 K, without spin–orbit coupling. The plasma frequency is Drude's, unscreened. All electrons are taken to have one mean free path λ, which isn't calculated. Correlations that make electrons heavier are left out."], "caution": "The crystal's structure or ground state is in some doubt; see the notes after the results.", "values": {"plasma_frequency_eV": 4.03, "rms_fermi_velocity_1e5_m_per_s": 4.67, "resistivity_times_mean_free_path_1e-16_ohm_m2": 14.7, "lowest_plasma_frequency_eV": 2.72, "highest_plasma_frequency_eV": 4.55, "resistivity_times_mean_free_path_along_best_axis_1e-16_ohm_m2": 11.6, "resistivity_times_mean_free_path_along_worst_axis_1e-16_ohm_m2": 32.0}, "structure": {"cell": {"a": 3.284, "c": 21.109}, "sites": [["Hf", "6c", 0, 0, 0.2272], ["Au", "3a", 0, 0, 0], ["C", "3b", 0, 0, 0.5]], "relaxed_in": "r²SCAN", "starting_structure": "a calculated one from the Alexandria database"}, "ground_state": {"method": "r²SCAN", "program": "dft", "energy_above_hull_meV_per_atom": 51, "magnetic_order": "none"}, "notes_on_the_results": {"notes": ["The plasma frequency is 4.55 eV in the ab plane and 2.72 along c, with a root mean square of 4.03. On their own k-mesh, these sums have 0.47 states per eV and atom at the Fermi level.", "The resistivity times λ is 11.6 × 10⁻¹⁶ Ω m² in the ab plane and 32.0 along c, with a harmonic mean of 14.7.", "The remaining notes are on the crystal's structure and ground state.", "Another structure of this formula, one from OQMD in space group Cmcm, lies 46 meV per atom below the crystal."]}, "run_times": {"this_property": ["r²SCAN single point with band energies, 3 runs (4 atoms, 722 k-points): from 13 s (bands at 319 k-points) to 24 s (bands at 320 k-points) on 4 vCPUs (Intel Xeon), summing to 51 s.", "BoltzTraP2, band interpolation and Boltzmann transport, 2 runs (4 atoms, 3 bands): 4 s (132 irreducible k-points) and 4 s (319 irreducible k-points) on 4 vCPUs (Intel Xeon).", "Together these used 3.9 vCPU-minutes."]}}